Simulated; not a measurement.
{"formula": "MgPdAs", "space_group": "P4/nmm", "property": "optical response and colour of a metal", "method": {"name": "r²SCAN", "program": "dft", "known_error": "In our tests on 21 metals, its reflectance near 633 nm missed the measured one by 4 percentage points in the median, but by 19 to 28 in copper, TiN and AuAl₂, and in an earlier test by 38 in VN."}, "notes": ["The spectrum is that of independent particles, without local fields or spin–orbit coupling. The free electrons' damping isn't calculated, but taken as 0.1 eV. The transitions between bands are smeared by 0.1 eV, and their lifetimes, which would smooth peaks and dips, are left out.", "A reflectance is a flat surface's at normal incidence, and the colour is that of its mirror reflection in daylight. They and ε are means over polarisations. The film is free-standing and has that mean ε, and the sunlight is AM1.5G. The sphere is far smaller than the wavelength, and a value for a range is a mean over photon energy. The dip is the lowest clear local minimum from 390 to 750 nm, and its place is only rough.", "The lowest plasmon is taken as the first energy at which ε₁ rises through zero with an ε₂ under 2, or under 5 if that zero is sharp. The strongest peak of energy loss can lie far higher. Over 8 eV ε₁ often grazes zero, so the plasmon can be many eV wide, and another zero could have counted. Its energy hasn't been tested against measurement."], "caution": "The crystal's structure or ground state is in some doubt; see the notes after the results.", "values": {"unscreened_plasma_energy_of_free_electrons_eV": 4.38, "least_unscreened_plasma_energy_over_polarisations_eV": 4.26, "polarisation_of_plasmon_and_onset": "none, as they are those of the mean ε", "lowest_plasmon_eV": 15.78, "interband_onset_eV": null, "reflectance_percent": {"450 nm": 34, "550 nm": 20, "633 nm": 22, "650 nm": 26}, "permittivity_at_633_nm": {"ε1": 0.76, "ε2": 3.6}, "dip_in_reflectance": {"wavelength_nm": 580, "reflectance_percent": 17}, "interband_ε2": {"0.5 eV": 28, "0.75 eV": 27, "1 eV": 20, "1.25 eV": 14, "1.5 eV": 7.7, "2 eV": 3.3, "3 eV": 13, "5 eV": 8.2}, "colour_CIELAB": {"L*": 53, "a*": 7, "b*": -19, "C*": 21}, "sunlight_absorbed_by_an_opaque_piece_percent": 51, "daylight_through_a_10_nm_film_percent": 67, "width_of_hyperbolic_range_eV": 0.0, "absorption_of_a_small_sphere_in_water_um2_per_um3": {"400 to 700 nm": 15, "700 to 1350 nm": 14}, "mean_interband_ε2_from_800_to_2500_nm": 19}, "structure": {"origin_choice": 2, "cell": {"a": 4.153, "c": 6.153}, "sites": [["Mg", "2c", 0.25, 0.25, 0.306], ["Pd", "2a", 0.75, 0.25, 0], ["As", "2c", 0.25, 0.25, 0.7385]], "relaxed_in": "r²SCAN", "starting_structure": "a calculated one from the Alexandria database"}, "ground_state": {"method": "r²SCAN", "program": "dft", "energy_above_hull_meV_per_atom": 56, "magnetic_order": "none"}, "notes_on_the_results": {"notes": ["The free electrons' plasma energy is 4.38 eV (4.3 across c and 4.6 along c). The mean ε₁ first rises through zero at 1.91 eV, but with an ε₂ of 3.7 that is too damped to count as a plasmon. With such a loss a zero counts only if its width is under a fifth of its energy, and this one's width is 0.46 eV. The lowest zero that is sharp, or has little loss, is the plasmon at 15.78 eV. By axis, the lowest plasmons are: 1.89 eV across c and none under 8 eV (a zero at 1.96 eV is too damped) along c.", "Up to 8 eV, the mean ε₂ of the transitions between bands has local peaks of 13 at 3.1 eV and 12 at 4.0 eV. It is already over 1 at 0.3 eV, the lowest energy that is looked at, so no onset is given. A clear window, in which it stays under 1 just above the plasmon, is looked for only where the plasmon lies under 5 eV.", "At 633 nm, by axis, ε is 1.2 + 3.2i across c and −0.12 + 4.2i along c. Depending on the polarisation, it reflects 19% across c and 29% along c, a contrast of 10 points.", "Between 0.5 and 5 eV, a small sphere of it in water absorbs with its most prominent peak at 1.76 eV, where its cross-section for each volume is 44 μm² per μm³ and ε is −2.9 + 3.5i for the polarisation that absorbs most. The sphere's plasmon needs ε₁ near −3.5 and a small ε₂.", "From 5.21 eV to 5.59 eV, ε₁ is negative for one polarisation and positive for another, and that is the widest of several such stretches. But to count as hyperbolic it has to be larger in size than ε₂ in both, and no such range is 0.05 eV wide. Within that stretch it comes nearest at 5.28 eV, where ε is 0.33 + 8.0i across c and −0.36 + 8.5i along c.", "The remaining notes are on the crystal's structure and ground state.", "The crystal lies 56 meV per atom above another structure of this formula, one from our own calculations in space group I4/mmm."]}, "run_times": {"this_property": ["r²SCAN single point with independent-particle optics (6 atoms, 576 k-points, 86 bands, k·p interpolation between the k-points): 57 s on 4 vCPUs (AMD EPYC)."]}}